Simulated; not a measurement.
{"formula": "Sc3InO", "space_group": "Pm-3m", "property": "electron–phonon coupling and superconductivity", "method": {"name": "Harmonic phonons and their coupling to the electrons by linear response in r²SCAN, without spin–orbit coupling, and then the isotropic Eliashberg equations, with an assumed μ* of 0.13, the conventional value (arXiv:cond-mat/9604124), which we take at the phonons' root mean square energy", "program": "dft", "known_error": "In our tests on 39 superconductors it gave 0.3 to 5.5 times the measured transition temperature, and typically 1.3 times, on 20 its λ was typically 1.5 times the value inferred from experiment, and a few metals that hardly superconduct, or don't, got transitions of up to 12 K."}, "notes": ["The mesh of phonons stands for a supercell 13 Å wide. The electrons' smearing of 0.4 eV, with which the phonons were calculated, can hide a weak charge-density wave. For the sums over the Fermi surface, the phonons and their coupling were interpolated onto a much denser mesh.", "Spin fluctuations are left out, and if they are strong here they would lower the transition, or remove it.", "A transition temperature of zero means that none was found down to 0.1 K.", "Our own script gets the gap at 0 K, which is Δ and not 2Δ, from the isotropic transition by Mitrović's fit, the coherence length from that gap, and the penetration depth from λ and the plasma energy, as means over directions for a crystal without defects."], "caution": "Some of these results are doubtful; see the notes after them.", "structure": {"cell": {"a": 4.434}, "sites": [["Sc", "3c", 0, 0.5, 0.5], ["In", "1a", 0, 0, 0], ["O", "1b", 0.5, 0.5, 0.5]], "relaxed_in": "r²SCAN", "starting_structure": "a calculated one, made by putting other elements into a structure from the Materials Project or the Crystallography Open Database and relaxing it with the learned potential PET-OMat"}, "values": {"electron_phonon_coupling_lambda": 0.35, "lambda_by_the_element_that_moves": {"Sc": 0.25, "In": 0.04, "O": 0.05}, "three_lowest_branches_share_of_lambda_percent": 13, "most_strongly_coupled_share_of_the_zone_that_gives_half_of_lambda_percent": 41, "superconducting_temperature_K": 0.13, "superconducting_temperature_at_other_mu_star_K": {"0.10": 0.45, "0.16": 0}, "superconducting_temperature_anisotropic_K": 0.28, "superconducting_temperature_by_mcmillans_formula_K": 0.15, "superconducting_temperature_by_allen_and_dynes_formula_K": 0.15, "superconducting_gap_meV": 0.02, "london_penetration_depth_nm": 67, "coherence_length_nm": 2600, "sommerfeld_coefficient_with_phonon_enhancement_mJ_per_K2_per_mol_of_formula_units": 10, "states_of_both_spins_at_fermi_level_per_eV_per_atom": 0.66, "plasma_energy_eV": 3.4, "root_mean_square_fermi_speed_1e6_m_per_s": 0.35, "coupling_weighted_logarithmic_mean_phonon_energy_meV": 25, "coupling_weighted_root_mean_square_phonon_energy_meV": 29, "lambda_times_mean_square_phonon_energy_meV2": 300, "phonon_energy_below_which_half_of_lambda_lies_meV": 27, "highest_phonon_energy_meV": 56}, "ground_state": {"method": "r²SCAN", "program": "dft", "energy_above_hull_meV_per_atom": 0, "magnetic_order": "none"}, "notes_on_the_results": {"notes": ["The anisotropic transition temperature is from equations that let the gap vary over the Fermi surface, and follow the density of states away from the Fermi level. At a quarter of that temperature, the middle 90% of the states at the Fermi level have gaps of 0.008 to 0.052 meV, a spread of 128% of their mean. With a transition under 1 K, that spread is unsure, and isn't among the values.", "With an eighth of the points on the mesh for the Fermi surface, λ comes out within 1%, and the transition within 0.1 K. The full mesh's density of states is within 3% of the converged one. The phonons' own mesh wasn't refined. The phonons were calculated directly at none of the wavevectors that would double the primitive cell, so an instability there could be missed.", "A run warned that the anisotropic equations gave gaps of both signs. An assumed μ* can then stand for too little repulsion, so their transition temperature may be too high."]}, "run_times": {"this_property": ["r²SCAN single point, 2 runs (5 atoms): 4 s (5×5×5 k-mesh) and 7 s (11×11×11 k-mesh) on 4 vCPUs (AMD EPYC).", "r²SCAN relaxation (5 atoms, 500 k-points, 2 steps): 7 s on 4 vCPUs (AMD EPYC).", "r²SCAN DFPT electron–phonon coupling with its ground state, Boltzmann resistivity and Eliashberg equations (5 atoms, 9×9×9 k-mesh, 3×3×3 q-mesh, 22×22×22 fine k- and q-mesh): 4.1 min on 16 vCPUs (AMD EPYC).", "Together these used 67 vCPU-minutes."]}}